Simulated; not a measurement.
{"formula": "(NH4)2C4O4", "space_group": "P2_1/c", "property": "effective masses", "method": {"name": "r²SCAN+rVV10 without spin–orbit coupling or phonons, as the bare bands' conductivity masses, averaged over each edge's carriers at 300 K", "program": "The DFT code and BoltzTraP2 26.3.1"}, "notes": ["A carrier's mass is the harmonic mean over directions.", "The distance to the next band is the least at one k-point, among the states within 0.1 eV of the edge.", "Values are capped at 50 mₑ. A heavier mass is only rough, and the interpolation's noise can make it far too light.", "Coordinates of k are in the reciprocal axes of the conventional cell.", "The remaining notes are on the crystal's structure and ground state.", "In a crystal of molecules, the gap in r²SCAN+rVV10 was typically 35 to 45% narrower than by G₀W₀ in our tests."], "structure": {"cell": {"a": 3.546, "b": 7.256, "c": 11.83, "beta": 98.2}, "sites": [["C", "4e", 0.0353, 0.1364, 0.477], ["C", "4e", 0.0555, 0.5425, 0.9202], ["H", "4e", 0.3022, 0.0875, 0.0848], ["H", "4e", 0.336, 0.6729, 0.3243], ["H", "4e", 0.3371, 0.0515, 0.865], ["H", "4e", 0.3586, 0.0177, 0.2235], ["O", "4e", 0.0782, 0.198, 0.9524], ["O", "4e", 0.1216, 0.5976, 0.8245], ["N", "4e", 0.4976, 0.057, 0.1559]], "relaxed_in": "r²SCAN+rVV10", "starting_structure": "a calculated one from the Materials Cloud three-dimensional crystals database, as copied in the data set Massive Atomic Diversity"}, "values": {"electron_mass_mₑ": 5.8, "electron_masses_by_direction_mₑ": {"along a": 2.2, "along b": 17, "normal to the ab plane": "over 50"}, "electron_density_of_states_mass_mₑ": 9.9, "effective_density_of_conduction_states_at_300_K_per_cm3": 7.8e+20, "conduction_bottom_at": "zone-boundary point k = (0.5, 0.5, −0.5)", "distance_to_the_next_conduction_band_eV": 0.0, "hole_mass_mₑ": 6.8, "hole_masses_by_direction_mₑ": {"along b": 4.2, "at 6° from c": 6.8, "at 6° from the normal to the bc plane": 18}, "hole_density_of_states_mass_mₑ": 8.4, "effective_density_of_valence_states_at_300_K_per_cm3": 6.1e+20, "valence_top_at": "Γ", "distance_to_the_next_valence_band_eV": 0.0}, "ground_state": {"method": "r²SCAN+rVV10", "program": "dft", "energy_above_hull_meV_per_atom": 160, "magnetic_order": "none"}, "notes_on_the_results": {"notes": ["Electrons, whose edge lies at the zone-boundary point k = (0.5, 0.5, −0.5): 2.18 mₑ along a, 17.2 along b and 200 normal to the ab plane, with a harmonic mean of 5.76. Their density-of-states mass, with all bands and valleys, is 9.91 mₑ. Two bands meet at the edge, to within 5 meV."], "on_the_method": {"known_error": "We have no test on crystals of molecules or on bands as narrow as its electrons' and holes', whose masses depend strongly on the functional, and whose real carriers often hop as small polarons."}}, "run_times": {"this_property": ["r²SCAN+rVV10 single point with band energies, 7 runs (36 atoms, 36 k-points): from 5 s (bands at 1 k-point) to 26 s (bands at 320 k-points) on 16 vCPUs, summing to 1.8 min.", "BoltzTraP2, band interpolation and Boltzmann transport (36 atoms, 8 bands, 437 irreducible k-points): 17 s on 4 vCPUs (Intel Xeon).", "Together these used 30 vCPU-minutes."]}}